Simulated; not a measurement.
{"formula": "CuAuS4", "space_group": "P2/c", "property": "electronic permittivity and Born charges", "method": {"name": "HSE06 perturbation theory, with the ions held, on the structure from r²SCAN", "program": "dft", "known_error": "In our tests of HSE06 on 19 crystals without moments, the electronic permittivity was typically 2% from the measured one, and at worst 35% too low."}, "notes": ["The structure's stability wasn't tested in HSE06.", "The values leave out spin–orbit coupling.", "The remaining notes are on the crystal's structure and ground state.", "r²SCAN puts Cu's and Ag's filled d levels too high, so such a compound's gap is typically 0.6 to 1.1 eV too narrow, and can close."], "caution": "Some of these results are doubtful; see the notes after them.", "values": {"electronic_permittivity": null, "refractive_index": null, "principal_refractive_indices": null, "birefringence": null, "reflectance_below_the_gap": null, "electronic_polarisability_Å3_per_formula_unit": null, "electronic_permittivity_tensor": null, "born_charges_e": null}, "structure": {"cell": {"a": 7.634, "b": 4.256, "c": 8.41, "beta": 123.22}, "sites": [["Cu", "2e", 0, 0.0489, 0.25], ["Au", "2b", 0.5, 0.5, 0], ["S", "4g", 0.1952, 0.3904, 0.1919], ["S", "4g", 0.2803, 0.1353, 0.0341]], "relaxed_in": "r²SCAN", "starting_structure": "a calculated one from the Alexandria database"}, "ground_state": {"method": "r²SCAN", "program": "dft", "energy_above_hull_meV_per_atom": 37, "magnetic_order": "none"}, "notes_on_the_results": {"notes": ["The numbers that follow are only as calculated, and are too unsure to count as results. The response to a field didn't converge with the k-points of our usual mesh, and no finer one was run.", "Electronic permittivity ε∞, with the ions held: 7.82 along b, and from 12.62 to 14.00 in the plane of a and c, with a mean of 11.48. Well below the gap and above the vibrations, the mean gives a refractive index of 3.388, and the birefringence is 0.946.", "Born charges in e, as means over directions: Cu +0.88 (principal values +0.65, +0.66 and +1.34), Au +0.80 (principal values +0.16, +0.76 and +1.48), S1 −0.36 (principal values −0.80, −0.73 and +0.44), S2 −0.48 (principal values −1.16, −0.19 and −0.09).", "Where the gap without exact exchange is narrow or closed, as it is here, HSE06's electronic permittivity can be far off."]}, "run_times": {"this_property": ["HSE06 single point (12 atoms, 32 k-points): 17 s on 16 vCPUs (Intel Xeon).", "HSE06 DFPT permittivity and Born charges with their ground state (12 atoms, 32 k-points): 20 min on 16 vCPUs (Intel Xeon).", "Together these used 5.5 vCPU-hours."]}}